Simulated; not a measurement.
{"formula": "PdPb2", "space_group": "I4/mcm", "property": "surface energy and work function", "of": {"face": "(1 0 1)", "termination": "Pb, with Pd at 0.39 Å beneath it as cut"}, "method": {"name": "r²SCAN on a slab", "program": "dft", "known_error": "In our r²SCAN tests, work functions were 0.2 eV too low on average and up to 0.7 (37 faces of 16 crystals), and five elements' mean surface energies within 21% of measurement; compounds' are untested."}, "notes": ["The surface stress is rough: in our test on one face of a metal, it went from 0.8 to 1.9 N/m with the mesh and the thickness.", "The cut breaks 28.5 Pb–Pb (3.21 to 3.72 Å), 12.7 Pd–Pb (2.98 Å) and 3.2 Pd–Pd (2.95 Å) bonds per nm², for the two new faces together.", "The slab is bare and stoichiometric. A learned potential (PET-OMat) chose its cut and starting positions, from which r²SCAN relaxed it. A reconstruction may have been missed, and no other thickness was tried.", "The values leave out spin–orbit coupling."], "structure": {"cell": {"a": 6.928, "c": 5.908}, "sites": [["Pd", "4a", 0, 0, 0.25], ["Pb", "8h", 0.1637, 0.6637, 0]], "relaxed_in": "r²SCAN", "starting_structure": "a measured one from the Crystallography Open Database", "slab": {"atoms": 18, "thickness_A": 13.5, "surface_cell": {"a": 5.72, "b": 5.72, "gamma": 105.5}}}, "values": {"surface_energy_J_per_m2": 0.54, "work_function_eV": 3.99, "tensile_surface_stress_averaged_over_directions_N_per_m": 1.4, "outer_atoms_move_out_from_slab_middle_A": {"Pb": -0.12}}, "ground_state": {"method": "r²SCAN", "program": "dft", "energy_above_hull_meV_per_atom": 0, "magnetic_order": "none"}, "run_times": {"this_property": ["The learned potential PET-OMat, first guess at the structure, which DFT may not use (6 atoms): 12 s on 4 vCPUs (AMD EPYC).", "The learned potential PET-OMat, screening and relaxations of candidate slabs, 3 runs (at most 112 atoms): from 32 s (1 face) to 2.8 min (13 faces) on 16 vCPUs, summing to 4.2 min.", "r²SCAN relaxation in a fixed cell, 4 runs (cell with vacuum): from 31 s (18 atoms, 49 k-points, 5 steps) to 86 s (36 atoms, 28 k-points, 5 steps) on 16 vCPUs (AMD EPYC), summing to 3.5 min.", "r²SCAN single point, 5 runs: from 31 s (18 atoms, 100 k-points, cell with vacuum) to 1.9 min (36 atoms, 60 k-points, cell with vacuum) on 16 vCPUs (AMD EPYC), summing to 5.3 min.", "r²SCAN single point, 3 runs (6 atoms): from 53 s (1,400 k-points) to 91 s (1,440 k-points) on 4 vCPUs (AMD EPYC), summing to 3.3 min.", "Together these used 3.7 vCPU-hours.", "These runs were for 4 cuts of its faces together."]}}